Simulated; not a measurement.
{"series": "on bare Co(0001): TaL₅ dissociates at its bond to L", "what_changes": "the ligand L", "about": "These values are gathered from the members' own records, and the series may have further members that aren't given here. A pair of members is compared in the methods that have both. The methods disagree on it if two put it in opposite orders, each by more than any stated margin, and it's otherwise too close to tell if one is within that margin. Signs are counted likewise. A percentage is null where the mean size is within the margin. Agreement between methods doesn't show that they're right.", "quantities": [{"quantity": "the adsorption energy, in eV", "methods_and_checks": ["Plane-wave PAW DFT on slabs in the DFT code, with no zero-point terms. A learned potential proposed the structures, r²SCAN+rVV10 converged them, and any other method is a single point on those. This sort of step missed our check against measurements. Against 10 barriers from the gas to the dissociation of H₂, CH₄ and NH₃ on elemental metals, derived from experiments, r²SCAN+rVV10 was off by 0.34 eV on average (55% of their mean size), and too low in 9. Of 24 differences over 0.3 eV between those cases, r²SCAN+rVV10 had the right sign in 24, and was off by 0.26 eV (35%) on average. Most of the references are for a rigid face, where ours relaxes. That of H₂ on Ru is on the way in from the gas, where ours is a later saddle. No precursor was checked. The methods' agreement is therefore also counted without them."], "members": [{"member": "Cl", "r²SCAN+rVV10": -3.03, "rev-vdW-DF2": -2.66, "RPBE": -0.53}, {"member": "NMe₂", "note": "Its own record lists a doubt.", "r²SCAN+rVV10": -1.41, "rev-vdW-DF2": -1.17, "RPBE": 0.8}], "agreement": {"margin": 0.03, "rev-vdW-DF2 against r²SCAN+rVV10": {"on_each_member's_sign": {"agree": 2, "disagree": 0}, "on_each_pair's_order": {"agree": 1, "disagree": 0}, "mean_difference": 0.305, "mean_absolute_difference_as_percent_of_the_mean_size": 13.7, "mean_absolute_difference_in_changes_between_members_as_percent_of_their_mean_size": 8.0}, "RPBE against r²SCAN+rVV10": {"on_each_member's_sign": {"agree": 1, "disagree": 1}, "on_each_pair's_order": {"agree": 1, "disagree": 0}, "mean_difference": 2.35, "mean_absolute_difference_as_percent_of_the_mean_size": 106.1, "mean_absolute_difference_in_changes_between_members_as_percent_of_their_mean_size": 17.9}}}, {"quantity": "the reaction energy, in eV", "methods_and_checks": ["Plane-wave PAW DFT on slabs in the DFT code, with no zero-point terms. A learned potential proposed the structures, r²SCAN+rVV10 converged them, and any other method is a single point on those. This sort of step missed our check against measurements. Against 10 barriers from the gas to the dissociation of H₂, CH₄ and NH₃ on elemental metals, derived from experiments, r²SCAN+rVV10 was off by 0.34 eV on average (55% of their mean size), and too low in 9. Of 24 differences over 0.3 eV between those cases, r²SCAN+rVV10 had the right sign in 24, and was off by 0.26 eV (35%) on average. Most of the references are for a rigid face, where ours relaxes. That of H₂ on Ru is on the way in from the gas, where ours is a later saddle. No precursor was checked. The methods' agreement is therefore also counted without them."], "members": [{"member": "Cl", "r²SCAN+rVV10": -3.64, "rev-vdW-DF2": -3.16, "RPBE": -0.84}, {"member": "NMe₂", "note": "Its own record lists a doubt. In RPBE another of its products lies lower.", "r²SCAN+rVV10": -1.81, "rev-vdW-DF2": -1.19, "RPBE": 2.54}], "agreement": {"margin": 0.03, "rev-vdW-DF2 against r²SCAN+rVV10": {"on_each_member's_sign": {"agree": 2, "disagree": 0}, "on_each_pair's_order": {"agree": 1, "disagree": 0}, "mean_difference": 0.55, "mean_absolute_difference_as_percent_of_the_mean_size": 20.2, "mean_absolute_difference_in_changes_between_members_as_percent_of_their_mean_size": 7.7}, "RPBE against r²SCAN+rVV10": {"on_each_member's_sign": {"agree": 1, "disagree": 1}, "on_each_pair's_order": {"agree": 1, "disagree": 0}, "mean_difference": 3.58, "mean_absolute_difference_as_percent_of_the_mean_size": 131.2, "mean_absolute_difference_in_changes_between_members_as_percent_of_their_mean_size": 84.7}}}]}